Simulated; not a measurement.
{"formula": "Sr2PtHfO6", "space_group": "C2/m", "property": "Seebeck coefficient against doping and temperature", "of": {"carriers": "electrons"}, "method": {"name": "Boltzmann equation at a constant relaxation time, on r²SCAN's bands with spin–orbit coupling", "program": "The DFT code and BoltzTraP2 26.3.1", "known_error": "In our only tests with gaps over 1 eV in r²SCAN, on three oxides and TiCoSb, whose gaps reach 2.2 eV, it fell short of all 14 measured coefficients, typically by a third."}, "notes": ["BoltzTraP2 interpolated the bands from 614 k-points that symmetry leaves distinct, and misses further points near the edges by about 1 meV.", "Each mass is that of one parabolic band with as many electrons and the same conductivity or Seebeck coefficient.", "The values without an axis are for grains of all orientations side by side. In so low a symmetry the axes are the conductivity's principal ones, which are found anew at each doping and temperature.", "While one sign of carrier conducts, the coefficient depends on how the relaxation time changes with energy, and not on its length. The second set of values has scattering in proportion to the density of states, which in doped crystals missed measurements by more, nearly always falling short, and sometimes had the wrong sign.", "The highest power factor is sought among the dopings of 10¹⁷ to 10²¹ per cm³ that give the coefficient the carriers' own sign, and leave the Fermi level within 0.5 eV of the gap.", "Doping only moves the Fermi level in the static crystal's bands, which is crude at 10²¹ per cm³. Phonon drag and polarons are left out, and whether the crystal can be so doped or so heated isn't calculated.", "The remaining notes are on the crystal's structure and ground state.", "In our tests on compounds of Rh, Ir, Pd, Pt or Au with oxygen or a halogen, the gap in r²SCAN was typically 30 to 50% narrower than HSE06's, which may itself be too wide."], "structure": {"cell": {"a": 9.821, "b": 5.658, "c": 5.724, "beta": 125.46}, "sites": [["Sr", "4i", 0.2515, 0, 0.7564], ["Pt", "2a", 0, 0, 0], ["Hf", "2d", 0, 0.5, 0.5], ["O", "4i", 0.247, 0, 0.3093], ["O", "8j", 0.0334, 0.247, 0.7862]], "relaxed_in": "r²SCAN", "starting_structure": "a calculated one, made by putting other elements into a structure from the Materials Project or the Crystallography Open Database and relaxing it with the learned potential PET-OMat"}, "values": {"net_doping_per_cm3": [1e+18, 1e+19, 1e+20, 1e+21], "seebeck_coefficient_microvolt_per_K": {"300 K": [-598, -402, -214, -64], "600 K": [-686, -488, -292, -116], "900 K": [-736, -538, -340, -155]}, "seebeck_coefficient_with_scattering_by_density_of_states_microvolt_per_K": {"300 K": [-477, -288, -146, -32], "600 K": [-615, -418, -231, -72], "900 K": [-675, -477, -282, -105]}, "seebeck_coefficient_by_axis_microvolt_per_K": {"best conducting": {"300 K": [-584, -388, -202, -46], "600 K": [-665, -467, -271, -92], "900 K": [-712, -514, -316, -132]}, "second": {"300 K": [-617, -420, -228, -79], "600 K": [-707, -509, -312, -133], "900 K": [-755, -557, -359, -170]}, "third": {"300 K": [-616, -419, -228, -78], "600 K": [-706, -508, -311, -132], "900 K": [-754, -556, -359, -170]}}, "conductivity_over_relaxation_time_1e18_per_ohm_m_s": {"300 K": [0.049, 0.49, 4.9, 43], "600 K": [0.045, 0.45, 4.5, 40], "900 K": [0.041, 0.4, 4.0, 36]}, "conductivity_over_relaxation_time_by_axis_1e18_per_ohm_m_s": {"best conducting": {"300 K": [0.083, 0.83, 7.9, 57], "600 K": [0.066, 0.66, 6.4, 49], "900 K": [0.054, 0.54, 5.2, 42]}, "second": {"300 K": [0.033, 0.33, 3.4, 37], "600 K": [0.035, 0.35, 3.5, 36], "900 K": [0.035, 0.35, 3.5, 34]}, "third": {"300 K": [0.032, 0.32, 3.3, 35], "600 K": [0.034, 0.34, 3.4, 34], "900 K": [0.033, 0.33, 3.3, 33]}}, "fermi_level_above_the_conduction_band_bottom_eV": {"300 K": [-0.1, -0.04, 0.03, 0.17], "600 K": [-0.27, -0.15, -0.02, 0.15], "900 K": [-0.46, -0.28, -0.1, 0.12]}, "conductivity_mass_in_electron_masses": {"300 K": [0.57, 0.57, 0.58, 0.66], "600 K": [0.62, 0.62, 0.63, 0.71], "900 K": [0.7, 0.7, 0.7, 0.77]}, "seebeck_mass_in_electron_masses": {"300 K": [2.3, 2.3, 2.3, 2.2], "600 K": [2.2, 2.2, 2.2, 2.2], "900 K": [2.2, 2.2, 2.2, 2.1]}, "highest_power_factor_over_relaxation_time_1e10_W_per_m_K2_s": {"300 K": 25, "600 K": 57, "900 K": 88}, "doping_at_that_power_factor_per_cm3": {"300 K": 2e+20, "600 K": 6e+20, "900 K": 9e+20}, "seebeck_coefficient_at_that_power_factor_microvolt_per_K": {"300 K": -155, "600 K": -155, "900 K": -164}, "gap_of_these_bands_eV": 2.11}, "ground_state": {"method": "r²SCAN", "program": "dft", "energy_above_hull_meV_per_atom": 0, "magnetic_order": "none"}, "notes_on_the_results": {"notes": ["The bands have a gap of 2.11 eV, against a gap of 2.18 eV without spin–orbit coupling.", "Within 0.3 eV of their bottom, the conduction bands have minima at Γ (one valley) and at Γ (one valley, 0.15 eV higher)."]}, "run_times": {"this_property": ["r²SCAN+SOC single point with band energies, 3 runs (10 atoms, 4×4×4 k-mesh): from 25 s (bands at 88 k-points) to 45 s (bands at 301 k-points) on 16 vCPUs (Intel Xeon), summing to 1.9 min.", "BoltzTraP2, band interpolation and Boltzmann transport (10 atoms, 5 bands, 614 irreducible k-points): 9 s on 4 vCPUs (AMD EPYC).", "BoltzTraP2, band interpolation and search for valleys (10 atoms, 5 bands, 614 irreducible k-points): 7 s on 4 vCPUs (AMD EPYC).", "Together these used 31 vCPU-minutes."]}}